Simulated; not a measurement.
{"formula": "BaTiO3", "space_group": "P6_3/mmc", "property": "point defect", "of": {"defect": "Ba vacancy", "site": ["Ba", "4f", "1/3", "2/3", 0.097]}, "method": {"name": "r²SCAN supercell at one k-point, searched from several starting structures in PBEsol, corrected for its size, and set against HSE06's band edges", "program": "VASP 6.6.1, with our DFT code for the band edges and the permittivity, and pydefect 0.10.1 for the correction"}, "notes": ["Only the nearest neighbours are listed, so longer bonds may be left out. In such a compound of Ti, HSE06's gap may be too wide as well as too narrow, and the levels' depths err with it. The edges' error also passes into the formation energies of charged states, and of those with a shallow or localised carrier.", "The remaining notes are on the crystal's structure and ground state.", "The crystal lies 8 meV per atom above another structure of this formula, a measured one (COD 9016624) in space group R3m.", "A real form can lie above another if it is made at high pressure or temperature. DFT can also misrank two forms, as r²SCAN puts rutile above anatase, and hcp Co above bcc.", "The gap in r²SCAN is typically 20 to 30% too narrow, by our tests."], "caution": "Some of these results are doubtful; see the notes after them.", "structure": {"cell": {"a": 5.727, "c": 13.954}, "sites": [["Ba", "2b", 0, 0, 0.25], ["Ba", "4f", "1/3", "2/3", 0.097], ["Ti", "2a", 0, 0, 0], ["Ti", "4f", "1/3", "2/3", 0.6537], ["O", "6h", 0.5179, 0.0358, 0.25], ["O", "12k", 0.1652, 0.3304, 0.5806]], "relaxed_in": "r²SCAN", "starting_structure": "a measured one from the Crystallography Open Database"}, "values": {"host_band_gap_eV": 3.32, "stable_charges": [2, -2], "transition_levels": [{"charges": "+2/-2", "above_valence_band_eV": 1.0, "below_conduction_band_eV": 2.32}], "formation_energy_with_fermi_level_at_valence_band_top_eV": {"+2": 0.79, "+1": 1.98, "0": 3.42, "-2": 4.78}, "formation_energy_with_fermi_level_in_mid_gap_eV": 1.46, "growth_for_these_energies": {"favours_the_defect": "most", "chemical_potentials_from_elements_at_0_K_eV": {"Ba": -5.75}, "in_equilibrium_with": ["O₂ gas at 1000 K and 1 bar", "solid BaTi₂O₅ from the Materials Project"]}, "opposite_growth": {"chemical_potentials_from_elements_at_0_K_eV": {"Ba": -0.7}, "in_equilibrium_with": ["solid Ba₄Ti₃O₁₀ from the Materials Project", "solid Ti₂O from the Materials Project"], "adds_to_formation_energy_eV": 5.04}}, "ground_state": {"method": "r²SCAN", "program": "our DFT code", "energy_above_hull_meV_per_atom": 8, "magnetic_order": "none"}, "notes_on_the_results": {"notes": ["The perfect crystal gains by a distortion that a defect or a carrier set off in another calculation, so it is probably unstable at 0 K, and these numbers are for the undistorted form.", "Charges from +2 to −2 were calculated, in a supercell of 90 atoms whose images lie 9.9 Å apart. There, at one mean-value k-point, away from Γ, VASP relaxed 31 defect structures with PBEsol, and then, with r²SCAN, the best at each charge that the defect held. A relaxation stops, often at its first step in the second functional, once it is predicted to gain under 4 meV more in the first or 8 meV in the second, and that gain is counted. One that runs out of steps may have up to 50 meV left. The size correction (after Kumagai and Oba) uses a static permittivity taken as 121 to over 200 by axis. In our DFT code's perturbation theory with r²SCAN a polar vibration is imaginary, at 123i cm⁻¹, so the crystal has no static permittivity of its own, and that vibration is taken as real and very soft. Of two sites it is on the one that is lowest at a charge of −2, by 0.17 eV in PBEsol. Its other charges were started only there, and on another site its levels may differ.", "Aligned by the mean electrostatic potential, HSE06's valence-band top lies 0.72 eV below r²SCAN's, and its conduction-band bottom 0.40 eV above r²SCAN's, whose gap is 2.19 eV with the supercell's settings. Unless it is said below, a deep level stays put while those edges move, so its depth changes by that edge's shift.", "The level (+2/−2) takes more than one electron at once (negative U), and there the charge +1 lies 0.19 eV higher, 0 lies 0.63 eV higher and −1 lies 0.29 eV higher with its hole self-trapped (and its self-interaction taken out).", "At a charge of −2, its 12 nearest O (at first 2.81 to 2.99 Å away) move about 0.05 Å outwards, and its 3 nearest Ti (at first 3.40 Å away) move about 0.2 Å inwards. At a charge of +2, one O atom nearby moves 1.9 Å towards the site, and then has 2 O at 1.47 Å.", "At a charge of 0 it or the atoms near it can rearrange, but the best such structure that was found misses being stable by 0.63 eV where it comes nearest: one O atom nearby moves 1.6 Å, and then has 1 O at 1.48 Å.", "At a charge of +2 the defect can capture an electron from the conduction-band bottom, which frees 2.13 eV. Its luminescence isn't settled, since with the atoms held the charge of +1 didn't stay on the defect, so these numbers are only for information. The atoms then move, by 4.7 amu^½ Å in mass-weighted distance, and give 2.22 eV to phonons, which is more than that, so it gives off no light. Of that relaxation, 0.15 eV is the correction for the cell's size, mostly for the ions' polarisation beyond it. The motion and its forces are only those within the cell. By the forces that set off that motion, the phonons' mean energy is 9 meV, and so the Huang–Rhys factor is 245. The two states' parabolas cross 0.00 eV up, which is the classical barrier to capture without light. Any error in HSE06's gap passes into these energies. This capture is at the level (+2/+1), 1.18 eV above the valence-band top and 2.13 eV below the conduction-band bottom. That isn't among the levels above, since the state at a charge of +1 misses being stable by 0.19 eV where it comes nearest. In that state, with one unpaired electron and 88% of the atoms' spin on two O, one O atom nearby moves 1.6 Å, and then has 1 O at 1.35 Å.", "At a charge of +2 at least one starting structure didn't settle, or rearranged the whole cell, and is left out. At a charge of 0 or above, the vacancy's holes can bond the anions around it in many ways. So further starting structures brought those anions together, or moved one towards the empty site. The most promising new structures, if any, were also relaxed in r²SCAN, and count where it finds them clearly lower. A still lower one isn't ruled out.", "With the Fermi level at the valence-band top, the formation energy is 4.07 eV at a charge of −1. By these runs that charge is never stable.", "O₂ is taken as no richer than at 1000 K and 1 bar, and all else is at 0 K. With the Fermi level less than 0.93 eV below the conduction-band bottom its energy is below zero, so it would form until it had pushed the Fermi level back."], "on_the_method": {"known_error": "This sort of defect wasn't checked systematically, but donors' levels deeper than 0.1 eV were 0.4 eV from measured ones on average, and anion vacancies' 0.6 eV; formation energies were 0.5 eV off for Schottky and Frenkel pairs, nearly all in halides, and a like calculation of neutral oxygen vacancies was 0.8 eV off."}}, "run_times": {"this_property": ["Our DFT code, r²SCAN single point (30 atoms, 32 k-points): 21 s on 4 vCPUs (Intel Xeon Platinum 8488C).", "Our DFT code, HSE06 single point (30 atoms, 32 k-points): 66 s on 16 vCPUs (AMD EPYC).", "Our DFT code, r²SCAN single point with band energies (30 atoms, 75 k-points, bands at 4 k-points): 23 s on 4 vCPUs (Intel Xeon 6975P-C).", "Our DFT code, r²SCAN DFPT Γ-point phonons, permittivity and Born charges with their ground state (30 atoms, 50 k-points, further k-points of its own for the field's response): 1.8 min on 16 vCPUs (AMD EPYC).", "pydefect, finite-size charge corrections, 32 runs: 2 to 6 s each on 4 vCPUs, summing to 84 s.", "Its runs, timed or not, include those on the perfect crystal, and any on an element, but not those behind its hull of competing phases."]}}